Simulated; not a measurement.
{"formula": "Ba2TeSe2", "space_group": "I4/mmm", "property": "point defect", "of": {"defect": "interstitial H"}, "method": {"name": "r²SCAN+rVV10 supercell at one k-point, searched from several starting structures in PBEsol, corrected for its size, and set against HSE06's band edges", "program": "VASP 6.6.1, with our DFT code for the band edges and the permittivity, and pydefect 0.10.1 for the correction"}, "notes": ["Charges from +1 to −1 were calculated, in a supercell of 50 atoms whose images lie 11.0 Å apart. There, at one mean-value k-point, away from Γ, VASP relaxed eleven defect structures with PBEsol, and then, with r²SCAN+rVV10, the best at each charge that the defect held. A relaxation stops, often at its first step in the second functional, once it is predicted to gain under 4 meV more in the first or 8 meV in the second, and that gain is counted. One that runs out of steps may have up to 50 meV left. The size correction (after Kumagai and Oba) uses a static permittivity of 12 to 27 by axis.", "H₂ is taken as no richer than at 1000 K and 1 bar, and all else is at 0 K.", "The remaining notes are on the crystal's structure and ground state.", "The gap in r²SCAN+rVV10 is typically 20 to 30% too narrow, by our tests."], "caution": "Some of these results are doubtful; see the notes after them.", "structure": {"cell": {"a": 4.527, "c": 16.624}, "sites": [["Ba", "4e", 0, 0, 0.3676], ["Te", "2a", 0, 0, 0], ["Se", "4e", 0, 0, 0.1709]], "relaxed_in": "r²SCAN+rVV10", "starting_structure": "a calculated one from the Alexandria database"}, "values": {"host_band_gap_eV": 1.97, "stable_charges": [1, 0, -1], "transition_levels": [{"charges": "+1/0", "above_valence_band_eV": 1.11, "below_conduction_band_eV": 0.86, "kind": "electron localised at the defect"}, {"charges": "0/-1", "above_valence_band_eV": null, "below_conduction_band_eV": null}], "formation_energy_with_fermi_level_at_valence_band_top_eV": {"+1": 0.78, "0": 1.89, "-1": 3.34}, "formation_energy_with_fermi_level_in_mid_gap_eV": 1.76, "growth_for_these_energies": {"favours_the_defect": "most", "chemical_potentials_from_elements_at_0_K_eV": {"H": -0.71}, "in_equilibrium_with": ["H₂ gas at 1000 K and 1 bar"]}, "unpaired_electrons": {"+1": 0, "0": 1, "-1": 0}, "capture_of_a_carrier": {"charge_before": 0, "captures": "hole", "zero_phonon_line_eV": 1.11, "relaxation_energy_eV": 0.7, "mean_phonon_energy_meV": 42, "huang_rhys_factor": null, "classical_barrier_to_nonradiative_capture_eV": 0.06, "emission_peak_if_radiative_eV": null, "emission_width_at_300_K_eV": null}}, "ground_state": {"method": "r²SCAN+rVV10", "program": "our DFT code", "energy_above_hull_meV_per_atom": 30, "magnetic_order": "none"}, "notes_on_the_results": {"notes": ["Aligned by the mean electrostatic potential, HSE06's valence-band top lies 0.29 eV below r²SCAN+rVV10's, and its conduction-band bottom 0.19 eV above r²SCAN+rVV10's, whose gap is 1.49 eV with the supercell's settings. These values leave out spin–orbit coupling, which narrows the ground state's gap by 0.09 eV. Unless it is said below, a deep level stays put while those edges move, so its depth changes by that edge's shift.", "At the level (+1/0) the electron is localised in an antibonding orbital around one Te (one with 2 Se neighbours). Its energy is taken from the orbital that it fills, in the distorted cell with that orbital empty, since r²SCAN would spread it out, and moves with the conduction-band bottom from r²SCAN to HSE06. The level (0/−1) isn't settled, since if the localised electron comes out too deep, it comes out too near the conduction band. The crossing (+1/−1) doesn't depend on that, and lies 1.28 eV above the valence-band top.", "At a charge of +1, it has 1 Se at 1.51 Å. At a charge of −1, it has 2 Ba at 2.26 to 2.29 Å. At a charge of 0 the defect has the localised electron. 39% of its orbital is on one Te, with 38% in all on two Se and 6% on one Ba, up to 6.1 Å away. The Te's 2 bonds to Se, of 2.85 Å, lengthen by between 0.15 and 0.39 Å. A bond forms between one H and one Se, which close from 2.94 to 1.54 Å.", "At a charge of 0 the defect can capture a hole from the valence-band top, which frees 1.11 eV. The atoms then move, by 6.6 amu^½ Å in mass-weighted distance, and give 0.70 eV to phonons, so the emission peaks at 0.40 eV. Of that relaxation, 0.14 eV is the correction for the cell's size, mostly for the ions' polarisation beyond it. The motion and its forces are only those within the cell. By the forces that set off that motion, the phonons' mean energy is 42 meV, and so the Huang–Rhys factor is 17. That makes the band 0.41 eV wide at half its height in the cold, and 0.50 eV at 300 K. The two states' parabolas cross 0.06 eV up, which is the classical barrier to capture without light. Any error in HSE06's gap passes into these energies. Stiff modes rule the phonons' mean energy, and far softer ones the atoms' motion, so that Huang–Rhys factor can't be trusted. By these energies so much of what the capture frees goes to phonons that it would hardly give light, so its peak and width are only for information. In our tests in GaN, this method's emission peaks were 0.15 to 0.9 eV too low.", "By this method an electron also traps itself in the perfect crystal, by 0.31 eV, so no more than the rest of its depth binds it to the defect.", "These numbers aren't settled, and are only for information. Counted from the valence-band top, the runs put the level (0/−1) at 1.46 eV.", "The charge 0 is stable by only 0.18 eV, which is within this method's error, so it may not be stable at all. Only its likeliest places were calculated, so a lower one may have been missed. Only the nearest neighbours are listed, so longer bonds may be left out."], "on_the_method": {"known_error": "This sort of defect wasn't checked systematically, but donors' levels deeper than 0.1 eV were 0.4 eV from measured ones on average, and anion vacancies' 0.6 eV; formation energies were 0.5 eV off for Schottky and Frenkel pairs, nearly all in halides, and a like calculation of neutral oxygen vacancies was 0.8 eV off."}}, "run_times": {"this_property": ["Our DFT code, r²SCAN single point, 2 runs (5 atoms): 6 s (75 k-points) and 6 s (243 k-points) on 4 vCPUs (AMD EPYC).", "Our DFT code, r²SCAN single point with band energies, 3 runs (5 atoms, 75 k-points): from 7 s (bands at 16 k-points) to 11 s (bands at 56 k-points) on 4 vCPUs (AMD EPYC), summing to 25 s.", "Our DFT code, HSE06 single point with band energies (5 atoms, 75 k-points, bands at 5 k-points): 60 s on 16 vCPUs (Intel Xeon).", "Our DFT code, r²SCAN single point with band energies (5 atoms, 147 k-points, bands at 4 k-points): 6 s on 4 vCPUs (Intel Xeon).", "Our DFT code, r²SCAN DFPT Γ-point phonons, permittivity and Born charges with their ground state (5 atoms, 100 k-points, 600-point k-mesh for the density and further k-points of its own for the field's response): 98 s on 4 vCPUs (Intel Xeon).", "pydefect, finite-size charge corrections, 31 runs: 2 to 7 s each on 4 vCPUs (AMD EPYC), summing to 1.7 min.", "Its runs, timed or not, include those on the perfect crystal, and any on an element, but not those behind its hull of competing phases."]}}